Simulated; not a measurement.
{"material": "amorphous Si oxynitride with 35% N", "nominal_atomic_percent": {"N": 22.05, "O": 40.94, "Si": 37.01}, "how_its_cells_were_made": "The learned potential PET-MAD-S 1.6 cooled 6 melts of about 100 atoms (starting temperature 3900 to 4400 K) at 87 to 96 K/ps, with its pressure corrected to DFT's, to 45% of their starting temperature, and then to 300 K in a few ps. VASP, in r²SCAN+rVV10 without spin, then relaxed each glass's atoms and volume at 0 K. Springs kept the hot anions from pairing. So fast a quench leaves more disorder than a real glass has, and the composition may really crystallise or unmix.", "cell": "Number 2 of 6. One cell's values scatter about the glass's.", "atoms_in_the_cell": {"N": 22, "O": 41, "Si": 37}, "structure": {"method": "A learned potential's quench, last relaxed in r²SCAN+rVV10 by our DFT code.", "cubic_cell_side_angstrom": 10.731, "positions_angstrom": {"N": [[8.28, 6.02, 5.07], [9.77, 5.97, 7.42], [8.35, 8.39, 7.75], [9.74, 9.34, 1.91], [3.01, 6.68, 6.25], [6.85, 0.27, 7.85], [6.72, 5.72, 2.71], [3.57, 9.06, 7.52], [10.71, 6.23, 3.49], [4.36, 1.83, 10.63], [3.71, 8.61, 4.74], [10.66, 10.22, 10.15], [2.56, 3.91, 6.13], [10.07, 10.36, 4.25], [8.43, 2.28, 9.3], [5.8, 2.87, 8.47], [1.33, 8.79, 3.03], [8.22, 8.04, 3.76], [5.23, 1.27, 2.61], [4.28, 5.01, 4.04], [0.69, 0.76, 1.94], [6.08, 8.34, 8.66]], "O": [[0.35, 8.4, 8.09], [6.35, 9.15, 5.97], [7.65, 10.68, 2.71], [4.26, 10.15, 9.42], [8.92, 4.21, 3.08], [0.92, 1.51, 5.73], [3.28, 3.85, 8.76], [1.66, 5.63, 8.21], [4.75, 0.34, 5.13], [2.6, 10.54, 0.41], [5.59, 7.03, 4.71], [3.71, 7.63, 10.08], [0.24, 3.54, 7.47], [1.07, 2.1, 10.71], [5.45, 10.16, 0.86], [3.34, 2.44, 4.12], [10.33, 5.01, 9.81], [10.25, 7.62, 10.48], [2.65, 6.72, 3.57], [0.65, 3.67, 2.31], [1.8, 6.81, 1.21], [5.25, 3.27, 5.81], [7.29, 4.51, 7.1], [1.7, 0.02, 8.5], [3.68, 8.53, 1.87], [5.67, 9.41, 3.37], [7.66, 4.14, 0.61], [8.03, 6.45, 9.7], [5.13, 3.76, 1.72], [10.21, 10.6, 7.15], [10.2, 7.89, 5.67], [4.37, 6.1, 1.4], [6.88, 1.82, 0.79], [3.69, 1.4, 7.93], [9.12, 6.04, 1.32], [1.56, 9.61, 5.89], [0.07, 3.85, 4.9], [4.72, 5.25, 7.37], [9.42, 2.37, 1.14], [8.1, 8.99, 10.46], [3.01, 10.73, 3.26]], "Si": [[10.49, 4.47, 3.44], [0.27, 10.11, 2.79], [5.2, 9.51, 4.92], [5.73, 3.98, 7.2], [4.2, 2.57, 9.01], [9.66, 9.07, 0.25], [5.08, 5.15, 2.52], [3.36, 7.24, 0.92], [7.03, 6.76, 4.04], [6.1, 10.57, 2.31], [0.26, 10.0, 8.47], [4.45, 8.5, 8.93], [1.3, 7.08, 2.78], [7.61, 7.95, 9.28], [7.11, 1.7, 8.54], [2.97, 9.11, 3.21], [9.85, 7.74, 7.25], [5.4, 2.29, 1.23], [9.52, 7.09, 4.44], [0.28, 10.7, 5.71], [3.87, 6.62, 4.72], [4.07, 1.07, 3.83], [8.73, 9.6, 3.26], [3.86, 3.69, 5.02], [2.71, 8.39, 6.19], [1.12, 0.47, 0.28], [0.2, 4.96, 8.28], [8.05, 4.97, 1.93], [8.17, 2.64, 0.15], [9.46, 6.21, 10.5], [3.01, 5.07, 7.41], [1.01, 3.14, 6.05], [8.44, 5.43, 6.58], [6.93, 9.43, 7.46], [3.24, 10.63, 8.12], [4.16, 0.16, 0.16], [0.26, 2.35, 1.42]]}}, "density": {"method": "The volume that VASP's r²SCAN+rVV10 gave after the learned potential's quench.", "known_error": "It was 4% from the measured density (root mean square) in 45 oxide glasses and dense films.", "g_per_cm3": 2.69}, "thermal_conductivity": {"method": "Calculated by the harmonic theory of Allen and Feldman, in r²SCAN+rVV10 without spin, by our plane-wave PAW DFT code. That relaxed the cell's atoms again at its volume, to 0.003 eV/Å, and found its force constants by perturbation theory, at 500 eV and Γ. They were interpolated to 4×4×4 wavevectors, with the long-ranged forces of the Born charges. A mode's diffusivity sums its couplings to the others by the heat flux, and we gave that sum's delta function a Gaussian's standard deviation of 1.7 meV, which is four spacings of the lower half of the modes. The modes have Bose–Einstein statistics, and the structure is frozen at every temperature. Anharmonicity, the long free paths of sound waves, any electrons' heat and a film's interfaces are left out.", "known_error": "It usually reads low, and it failed its check on films. For about 55 bulk oxide glasses at room temperature, it gave a median 0.8 of the measured value, and 0.65 to 1.1 for eight in ten. About a quarter of those were measured as diffusivities, which we multiplied by our own heat capacities. For 19 oxide and nitride films the median was 0.8 too, but that range was 0.5 to 1.6, and it predicted the changes between one laboratory's films no better than assuming none. In–Zn and In–Ga–Zn oxides read 0.45 to 0.75, and no oxide of Hf or Zr could be checked. Other temperatures are nearly unchecked, and the cold values can be much lower still, as Si₃N₄'s was at 100 K.", "at_300_k_w_per_m_k": 1.08, "along_x_y_and_z_at_300_k_w_per_m_k": [1.14, 1.07, 1.04], "by_temperature_w_per_m_k": {"100 K": 0.435, "150 K": 0.669, "200 K": 0.846, "250 K": 0.979, "300 K": 1.08, "400 K": 1.22, "500 K": 1.31, "600 K": 1.36}}, "dielectric_response": {"method": "Perturbation theory in r²SCAN+rVV10 by our DFT code, on a shifted 2×2×2 mesh, with the ions' part from the harmonic modes at Γ. One soft mode can dominate that part in a cell.", "known_error": "These weren't themselves checked against measurements. In 356 oxide cells both constants were a median 2% above those of a method in VASP, whose static constant erred by about 25% against measured oxides. That one was 1.6 to 1.8 times too high for five of nine films with much La or Zr, and only 0.4 to 0.6 of the four highest measured constants, those of Nb₂O₅, SrTa₂O₆, LaLuO₃ and a bismuth borate.", "electronic_dielectric_constant": 2.89, "static_dielectric_constant": 5.91, "mean_born_charges_e": {"N": -2.12, "O": -1.8, "Si": 3.26}}, "run_times": ["r²SCAN+rVV10 relaxation, perturbation theory with a field and Allen–Feldman sums in our DFT code (100 atoms): 399 s on 16 vCPUs (AMD EPYC)."]}